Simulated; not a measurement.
{"formula": "Y3CuAu3", "space_group": "Imm2", "property": "Mössbauer parameters", "of": {"nucleus": "197Au"}, "method": {"name": "r²SCAN", "program": "dft", "known_error": "Those of linear gold(I) were 11 to 38% too small, and those of square-planar gold(III) up to 1.9 mm/s off, most of all where the measured one is near zero."}, "notes": ["Spin–orbit coupling is left out, which can move the gradients at and beside Au. In our tests it moved some heavy elements' by next to nothing, and Bi's in Bi₂Se₃ by over half.", "The line was fitted to shifts from −1.47 to +2.45 mm/s, so one outside that range may be further off."], "values": {"sites": {"Au1": {"isomer_shift_mm_per_s": null, "quadrupole_splitting_mm_per_s": 3.52, "Vzz_1e21_V_per_m2": 33.1, "asymmetry": 0.15, "Vzz_axis": "along a"}, "Au2": {"isomer_shift_mm_per_s": null, "quadrupole_splitting_mm_per_s": 3.33, "Vzz_1e21_V_per_m2": 31.1, "asymmetry": 0.26, "Vzz_axis": "along a"}, "Au3": {"isomer_shift_mm_per_s": null, "quadrupole_splitting_mm_per_s": 3.07, "Vzz_1e21_V_per_m2": 28.5, "asymmetry": 0.29, "Vzz_axis": "along a"}}}, "structure": {"cell": {"a": 3.738, "b": 4.457, "c": 18.853}, "sites": [["Y", "2a", 0, 0, 0], ["Y", "2a", 0, 0, 0.3696], ["Y", "2b", 0, 0.5, 0.1817], ["Cu", "2b", 0, 0.5, 0.614], ["Au", "2a", 0, 0, 0.5389], ["Au", "2a", 0, 0, 0.8388], ["Au", "2b", 0, 0.5, 0.745]], "relaxed_in": "r²SCAN", "starting_structure": "a calculated one from the Alexandria database"}, "ground_state": {"method": "r²SCAN", "program": "dft", "energy_above_hull_meV_per_atom": 58, "magnetic_order": "none"}, "notes_on_the_results": {"notes": ["The parameters are for atoms at rest. Velocities are for the γ ray of 77.3 keV. The splitting has the sign of eQVzz, for the ground level's tabulated quadrupole moment Q of +547 mb (Stone, IAEA, INDC(NDS)-0833, 2021). A site's number counts its element's sites in the structure's order.", "At Au1 the isomer shift comes out as +6.34 mm/s.", "At Au2 the isomer shift comes out as +6.46 mm/s.", "At Au3 the isomer shift comes out as +5.93 mm/s.", "By Löwdin's projections in the DFT code, Au1's d orbitals hold 9.59 electrons, and dxy + dx²−y² − (dxz + dyz)/2 − dz² is −0.03, with z along the axis of Vzz; Au2's d orbitals hold 9.59 electrons, and dxy + dx²−y² − (dxz + dyz)/2 − dz² is −0.03, with z along the axis of Vzz; Au3's d orbitals hold 9.63 electrons, and dxy + dx²−y² − (dxz + dyz)/2 − dz² is −0.01, with z along the axis of Vzz. These counts move charge from anions to cations, so they compare only between sites with like neighbours, and to about 0.03 electron. A positive imbalance makes Vzz more positive, but uneven p orbitals, which aren't counted, often outweigh it.", "The isomer shift is against a source in Pt, from the density at the nucleus by a straight line that is fitted to the measured shifts of 12 sites. It misses those by nearly a fifth of their range, so the shift isn't given as a value."]}, "run_times": {"this_property": ["r²SCAN single point with electric field gradients (7 atoms, 3,125 k-points): 5.9 min on 4 vCPUs (Intel Xeon).", "r²SCAN single point with electric field gradients on a coarser k-mesh as a check (7 atoms, 1,296 k-points): 84 s on 4 vCPUs (Intel Xeon).", "r²SCAN single point (7 atoms, 560 k-points): 46 s on 4 vCPUs (Intel Xeon).", "Together these used 32 vCPU-minutes."]}}